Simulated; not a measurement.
{"formula": "Mg17PdGa11", "space_group": "Cm", "property": "relaxed structure and formation energy", "method": {"name": "r²SCAN", "program": "dft", "known_error": "On alloys and other crystals with few anions or none in our tests, it missed measured formation enthalpies by 0.05 eV per atom and volumes by 1.5% on average. Its competing phases and elements may have used any of our builds. Put on one zero, their energies agreed within 0.13 meV per atom in nine of ten, but about one magnetic run in fifty ended in another state."}, "notes": ["A learned potential took the relaxation's first steps, and DFT finished it. No distortion of lower symmetry was looked for, except any that an order of spins or orbitals brings, so the crystal may be unstable against one.", "The hull is built from a list of measured and predicted phases of these elements, in the same method. Most of those were relaxed by a learned potential and then loosely by DFT, which in a few left the potential's cell as it was.", "In our tests the cohesive energies of 22 transition metals missed by 0.4 eV per atom on average, and a compound carries its elements' errors in proportion.", "The states at the Fermi level are averaged over about 0.1 eV.", "A label such as Mg1 counts that element's sites, in the structure's order.", "The formation energy is relative to hcp Mg, fcc Pd (ferromagnetic in r²SCAN, unlike the real metal; the moments lower that metal by about 10 meV per Pd atom) and α-Ga.", "Our list of phases has no other structure of this formula, so none was compared."], "structure": {"cell": {"a": 10.355, "b": 14.537, "c": 8.921, "beta": 125.11}, "sites": [["Mg", "2a", 0, 0, 0], ["Mg", "2a", 0.0023, 0, 0.35], ["Mg", "2a", 0.3159, 0, 0.0479], ["Mg", "2a", 0.3465, 0, 0.683], ["Mg", "2a", 0.6187, 0, 0.6391], ["Mg", "4b", 0.0166, 0.3037, 0.6598], ["Mg", "4b", 0.047, 0.3605, 0.3467], ["Mg", "4b", 0.2012, 0.1976, 0.0318], ["Mg", "4b", 0.334, 0.334, 0.3505], ["Mg", "4b", 0.3458, 0.3451, 0.7316], ["Mg", "4b", 0.4482, 0.1582, 0.9479], ["Pd", "2a", 0.8149, 0, 0.5222], ["Ga", "2a", 0.6324, 0, 0.1698], ["Ga", "4b", 0.094, 0.0924, 0.7119], ["Ga", "4b", 0.1889, 0.1846, 0.5364], ["Ga", "4b", 0.2272, 0.4058, 0.9786], ["Ga", "4b", 0.2808, 0.09, 0.3426], ["Ga", "4b", 0.4982, 0.3158, 0.1573]], "relaxed_in": "r²SCAN", "before_relaxation": {"source": "a calculated one from the Open Quantum Materials Database", "space_group": "Cm", "cell": {"a": 10.444, "b": 14.644, "c": 8.971, "beta": 124.98}, "sites": [["Mg", "2a", 0, 0, 0], ["Mg", "2a", 0.0001, 0, 0.3527], ["Mg", "2a", 0.3166, 0, 0.0541], ["Mg", "2a", 0.3471, 0, 0.6895], ["Mg", "2a", 0.6129, 0, 0.6363], ["Mg", "4b", 0.016, 0.3025, 0.6637], ["Mg", "4b", 0.046, 0.3603, 0.3497], ["Mg", "4b", 0.2007, 0.1983, 0.0335], ["Mg", "4b", 0.3311, 0.3324, 0.3529], ["Mg", "4b", 0.3424, 0.3447, 0.7369], ["Mg", "4b", 0.446, 0.1583, 0.9502], ["Pd", "2a", 0.8134, 0, 0.528], ["Ga", "2a", 0.6324, 0, 0.1745], ["Ga", "4b", 0.0908, 0.0927, 0.7157], ["Ga", "4b", 0.1882, 0.1845, 0.5402], ["Ga", "4b", 0.2249, 0.4059, 0.9794], ["Ga", "4b", 0.281, 0.0907, 0.3462], ["Ga", "4b", 0.4976, 0.3158, 0.16]]}}, "values": {"formation_energy_eV_per_atom": -0.164, "energy_above_hull_meV_per_atom": 45, "cohesive_energy_eV_per_atom": 2.38, "band_gap_eV": 0.0, "states_at_fermi_level_per_eV_per_atom": 0.35, "unenhanced_sommerfeld_coefficient_mJ_per_K2_per_mol_of_atoms": 0.84, "density_g_per_cm3": 3.89, "volume_Å3_per_atom": 18.94, "magnetic_order": "none", "dimensions_of_bonding": 3, "is_polar": true, "nearest_neighbours_Å": {"Pd–Ga": 2.57, "Ga–Ga": 2.62, "Mg–Pd": 2.77, "Mg–Ga": 2.8, "Mg–Mg": 2.98}, "neighbours": {"Mg1": "7 Mg at 2.99 to 3.46 Å, 8 Ga (6 at 3.03 to 3.05 and 2 at 3.50 Å) and 1 Pd at 3.53 Å", "Mg2": "4 Mg (2 at 2.98, 1 at 3.06 and 1 at 3.11 Å), 1 Pd at 3.09 Å and 11 Ga at 3.10 to 3.20 Å", "Mg3, Mg6, Mg8 and Mg11": "5 Ga at 2.80 to 3.15 Å and 8 Mg at 3.02 to 3.52 Å", "Mg4": "9 Ga (6 at 3.00 to 3.08 and 3 at 3.52 to 3.58 Å) and 7 Mg at 3.02 to 3.45 Å", "Mg5": "1 Pd at 2.77 Å, 4 Ga (2 at 2.90 and 2 at 3.21 Å) and 8 Mg at 3.01 to 3.37 Å", "Mg7": "4 Ga (1 at 2.83, 2 at 2.95 and 1 at 3.00 Å), 8 Mg (7 at 2.98 to 3.14 and 1 at 3.60 Å) and 1 Pd at 3.04 Å", "Mg9": "1 Pd at 2.93 Å, 5 Ga at 2.97 to 3.05 Å and 7 Mg at 2.98 to 3.60 Å [3 more Ga at 3.55 to 3.59 Å]", "Mg10": "4 Ga (2 at 2.80 to 2.82 and 2 at 3.19 to 3.20 Å), 1 Pd at 2.82 Å and 8 Mg at 2.99 to 3.33 Å", "Pd": "3 Ga (1 at 2.57 and 2 at 2.72 Å) and 9 Mg (8 at 2.77 to 3.09 and 1 at 3.53 Å) [distorted icosahedron]", "Ga1": "1 Pd at 2.57 Å, 2 Ga at 2.77 Å and 8 Mg at 2.80 to 3.19 Å", "Ga2": "2 Ga at 2.64 and 2.69 Å, 1 Pd at 2.72 Å and 9 Mg at 2.82 to 3.50 Å [distorted icosahedron]", "Ga3, Ga5 and Ga6": "3 Ga at 2.62 to 2.77 Å and 8 Mg at 2.80 to 3.21 Å", "Ga4": "3 Ga (1 at 2.64, 1 at 2.74 and 1 at 2.77 Å) and 9 Mg at 2.81 to 3.52 Å [distorted icosahedron]"}, "lowest_mixture_of_other_formulas": [{"formula": "Mg2Ga", "space_group": "P-62c", "share_of_atoms": 0.517, "formation_energy_eV_per_atom": -0.154, "structure_is_from": "the Materials Project"}, {"formula": "MgGa", "space_group": "Cmcm", "share_of_atoms": 0.345, "formation_energy_eV_per_atom": -0.173, "structure_is_by_analogy": true}, {"formula": "Mg2PdGa", "space_group": "P6_3/mmc", "share_of_atoms": 0.138, "formation_energy_eV_per_atom": -0.504, "structure_is_from": "OQMD"}], "energy_above_that_mixture_meV_per_atom": 45}, "notes_on_the_results": {"notes": ["No moments survive from a start with parallel spins."]}, "run_times": {"relaxation_and_ground_state": ["The learned potential PET-MAD, first guess at the structure, which DFT may not use (29 atoms): 15 s on 4 vCPUs (AMD EPYC).", "r²SCAN single point, 4 runs (29 atoms): from 37 s (4×4×4 k-mesh, light settings) to 89 s (180 k-points) on 16 vCPUs (Intel Xeon), summing to 4.0 min.", "r²SCAN relaxation, 2 runs (29 atoms): 73 s (72 k-points, 5 steps) and 1.9 min (180 k-points, 4 steps) on 16 vCPUs (Intel Xeon).", "r²SCAN single point with band energies (29 atoms, 90 k-points, bands at 156 k-points): 3.2 min on 16 vCPUs (Intel Xeon).", "Together these used 2.8 vCPU-hours."]}}